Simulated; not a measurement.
{"formula": "Gd2VZnAs2O2", "space_group": "P-4m2", "property": "magnetic ground state among collinear orders", "method": {"name": "r²SCAN", "program": "dft", "known_error": "On metals of V to Ni other than oxides and halides in our tests, it told rightly whether a magnet has a net moment or is an antiferromagnet in 82 of 96, made strong magnets' net moments 14% too large on average, and gave moments to 13 of 22 that have no magnetic order. Its competing phases and elements may have used any of our builds. Put on one zero, their energies agreed within 0.13 meV per atom in nine of ten, but about one magnetic run in fifty ended in another state."}, "notes": ["The moments are spins alone, and a site's is that within a sphere whose radius is about 0.4 of its atom's shortest bond.", "The polarisation is averaged over about 0.1 eV.", "Moments that are too large can reverse the polarisation's sign, as they do in iron.", "In our tests r²SCAN made most magnetic metals' net moments too large, a few by over half. A weak moment can be several times too large, and even a large one may not be real."], "caution": "Some of these results are doubtful; see the notes after them.", "structure": {"cell": {"a": 3.977, "c": 8.901}, "sites": [["Gd", "2g", 0, 0.5, 0.3744], ["V", "1a", 0, 0, 0], ["Zn", "1b", 0.5, 0.5, 0], ["As", "2g", 0, 0.5, 0.8224], ["O", "1c", 0.5, 0.5, 0.5], ["O", "1d", 0, 0, 0.5]], "relaxed_in": "r²SCAN", "starting_structure": "a calculated one from the Open Quantum Materials Database"}, "values": {"magnetic_order": "ferrimagnetic", "kind_of_order_is_decided_in_this_method": false, "net_moment_μB_per_formula_unit": 2.97, "magnetisation_T": 0.25, "site_moments_μB": {"Gd": [6.87, -6.83], "V": 2.24, "As": [0.0, -0.05]}, "spin_polarisation_at_fermi_level_percent": 77, "list_of_orders": [{"order": "spins opposed in none of the V–V pairs at 3.98 Å, all of the Gd–Gd pairs at 3.60 Å, none at 7.22 Å and none of the Gd–V pairs at 3.87 Å", "energy_meV_per_magnetic_atom": -2.4}, {"order": "the ground state's order (spins opposed in none of the V–V pairs at 3.98 Å, all of the Gd–Gd pairs at 3.60 Å, all at 7.22 Å and half of the Gd–V pairs at 3.87 Å)", "energy_meV_per_magnetic_atom": -1.3}, {"order": "parallel spins", "energy_meV_per_magnetic_atom": 0}, {"order": "Gd opposed to V (spins opposed in none of the V–V pairs at 3.98 Å, none of the Gd–Gd pairs at 3.60 Å, none at 7.22 Å and all of the Gd–V pairs at 3.87 Å)", "energy_meV_per_magnetic_atom": 5.6}, {"order": "spins opposed in all of the V–V pairs at 3.98 Å, half of the Gd–Gd pairs at 3.60 Å, half at 7.22 Å and half of the Gd–V pairs at 3.87 Å (1.7 μB on V)", "energy_meV_per_magnetic_atom": 56}]}, "ground_state": {"method": "r²SCAN", "program": "dft", "energy_above_hull_meV_per_atom": 56}, "notes_on_the_results": {"notes": ["By their coarse meshes of k-points, the list's energies can be several meV off.", "The magnetic order is undecided, since the lowest states are too close to rank with confidence. One of them has opposed spins and no net moment, and the values are for another. Gd spins are opposed in all of the Gd–Gd pairs at 3.59 Å and in none at 3.98 Å.", "This is the lowest state found from eight collinear starts. The list's distances and energies, per Gd or V atom, are from rougher runs with fewer k-points, on the structure relaxed from parallel spins. With the two compared states relaxed and with the full k-points, this state lies 2.7 meV per Gd or V atom below parallel spins. The order that is lowest in the list ends 0.2 meV per Gd or V atom above this one. The list leaves out further states, from +2.5 up.", "In its magnetic order, a distortion shifts atoms by up to 0.03 Å, which is averaged out in the structure that is given.", "The minority spin has a gap of 1.58 eV, with the Fermi level within 0.05 eV of its upper edge."]}}